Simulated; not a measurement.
{"formula": "NbO2I", "space_group": "Pnma", "property": "dielectric response", "method": {"name": "r²SCAN perturbation theory for the field, and r²SCAN+rVV10 finite displacements for the vibrations, at 0 K", "program": "dft", "known_error": "In our tests against measurements, in r²SCAN, electronic permittivities over 5, in transition metals' compounds, were typically 16% too high (12 crystals), and static ones under 20 in those compounds were 13% off (10, mostly measured at room temperature)."}, "notes": ["In our tests on crystals that have gaps under 1.5 eV and no Pb or Bi, the electronic permittivity was up to 40% off.", "The indices and the reflectance, at normal incidence, hold well below the gap and above the vibrations, and the polarisability is by Clausius and Mossotti's relation. A single permittivity is a mean over directions, and the single index and the reflectance follow from the mean electronic permittivity. The principal indices are listed lowest first, and the birefringence is their spread.", "Tensors have x along a and y in the plane of a and b, and a Born tensor is that of the atom at its site's listed position, with a row for each direction of the field. An element's sites are numbered in the structure's order.", "The listed frequencies are harmonic, at Γ and transverse, with each degenerate set given once. Stability away from Γ wasn't calculated.", "The values leave out spin–orbit coupling.", "The remaining notes are on the crystal's structure and ground state.", "The gap in r²SCAN+rVV10 is typically 20 to 30% too narrow, by our tests."], "caution": "Some of these results are doubtful; see the notes after them.", "structure": {"cell": {"a": 20.953, "b": 3.763, "c": 3.917}, "sites": [["Nb", "4c", 0.0662, 0.25, 0.0473], ["O", "4c", 0.0723, 0.25, 0.5041], ["O", "4c", 0.4679, 0.25, 0.4948], ["I", "4c", 0.3251, 0.25, 0.4984]], "relaxed_in": "r²SCAN+rVV10", "starting_structure": "a calculated one from the Materials Project"}, "values": {"static_permittivity": 14.3, "electronic_permittivity": 6.34, "ionic_permittivity": 7.92, "refractive_index": 2.52, "principal_refractive_indices": [2.437, 2.444, 2.663], "birefringence": 0.226, "reflectance_below_the_gap": 0.186, "electronic_polarisability_Å3_per_formula_unit": 11.8, "static_permittivity_tensor": [[8.37, 0, 0], [0, 20.4, 0], [0, 0, 14.0]], "electronic_permittivity_tensor": [[5.97, 0, 0], [0, 7.09, 0], [0, 0, 5.94]], "born_charges_e": [{"site": "Nb", "mean": 6.35, "tensor": [[4.55, 0, 0.48], [0, 6.94, 0], [0.18, 0, 7.54]]}, {"site": "O1", "mean": -2.93, "tensor": [[-0.98, 0, -0.14], [0, -1.42, 0], [-0.1, 0, -6.41]]}, {"site": "O2", "mean": -2.57, "tensor": [[-2.64, 0, 0.37], [0, -4.06, 0], [0.16, 0, -1.01]]}, {"site": "I", "mean": -0.85, "tensor": [[-0.94, 0, -0.02], [0, -1.47, 0], [-0.07, 0, -0.12]]}], "infrared_active_frequencies_cm-1": [18, 29, 79, 81, 90, 173, 179, 233, 265, 280, 291, 292, 519, 614, 627, 645, 684], "permittivity_that_each_adds": [0.0, 0.0, 0.11, 0.0, 1.88, 0.17, 0.0, 1.61, 0.29, 0.1, 0.01, 0.94, 0.95, 0.19, 1.5, 0.14, 0.02], "other_optical_frequencies_cm-1": [20, 45, 51, 57, 65, 94, 100, 102, 120, 124, 178, 178, 209, 209, 230, 230, 233, 236, 236, 336, 336, 519, 582, 582, 630, 631, 765, 765], "highest_polar_longitudinal_frequency_cm-1": 849}, "ground_state": {"method": "r²SCAN+rVV10", "program": "dft", "energy_above_hull_meV_per_atom": 0, "magnetic_order": "none"}, "notes_on_the_results": {"notes": ["Light that passes straight through the layers has indices of 2.437 and 2.663, which differ by 0.226. The least direct gap is only 1.30 eV in r²SCAN+rVV10, whose gaps are usually too narrow, so the electronic permittivity and the figures that grow with it may be too large. In our tests r²SCAN's ε∞ was 7% above measurement in GaAs, but 29% in Cu₂O, whose band edge has d states.", "For a field straight across the layers the static permittivity is 8.37. Of the 7.92 that the ions add to the mean permittivity, 1.88 comes from the vibration at 90 cm⁻¹ (kinetic energy 49% I and 44% Nb), 1.61 from that at 233 cm⁻¹ (89% O) and 1.50 from that at 627 cm⁻¹ (90% O). The lowest vibration that adds 0.1 or more is at 79 cm⁻¹ (50% I, 38% Nb and 13% O), and adds 0.11. The polar vibrations' mean frequency, weighted by what each adds and taken over inverse squares, is 160 cm⁻¹.", "The lowest optical vibration's kinetic energy is 46% I, 40% Nb and 14% O, and the highest one's 99% O.", "The lowest frequency is too near zero to tell whether the crystal would distort, since for such a vibration a real one under 20 cm⁻¹ can't be told from an imaginary one.", "The structure's symmetry forbids piezoelectricity."]}, "run_times": {"this_property": ["r²SCAN+rVV10 finite-difference Γ-point phonons with their ground state (16 atoms, 64 k-points): 2.3 min on 16 vCPUs (Intel Xeon).", "r²SCAN DFPT permittivity and Born charges with their ground state (16 atoms, 64 k-points, further k-points of its own for the field's response): 74 s on 16 vCPUs (AMD EPYC).", "Together these used 57 vCPU-minutes."]}}